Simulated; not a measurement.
{"material": "amorphous Si₀.₇Ta₀.₃O₂.₁₅ on Ge", "family": "amorphous insulators on silicon, germanium and other cubic channels", "design": {"channel": "Ge", "host": "Si", "guest": "Ta", "share": 0.3, "nitrogen": 0}, "what": "one periodic stack of amorphous Si₀.₇Ta₀.₃O₂.₁₅ and Ge(001), with two interfaces", "formula": "Ta12Ge88O102Si28", "method": "A stack is periodic, with two abrupt interfaces on Ge(001), and has no native oxide, interlayer, hydrogen or fixed charge. The insulator has just enough extra anions to take the electrons of the faces' cut bonds. The insulator was melted and quenched between the faces by the learned potential PET-MAD, with every mass set to 25 u, under restraints that keep the channel whole, its back bonds free of anions, the anions apart and the film unpolarised. Then r²SCAN relaxed it for up to about eight steps at one k-point, with the channel's inner planes held, and lined up the two sides by the potentials at their atoms. The insulator's edges are medians over 6 cells of the glass alone, which PET-MAD quenched and r²SCAN relaxed. They are from PBE0 with 1/ε∞ of exact exchange, in one snapshot of PET-MAD's zero-point and 300 K vibrations. The channel's edges are HSE06's at r²SCAN's lattice, with the valence edge raised as spin–orbit coupling raises r²SCAN's. The code is our DFT code, but for the channel's lattice and spin–orbit shift and the glass's ε∞, which are VASP's.", "check_against_measurements": {"summary": "This method failed its check, against internal photoemission from one group on 12 channels and photoemission from seven groups on silicon. Between channels, a change in the insulator's conduction edge over the channel's valence edge was 0.68 eV off (root mean square), where 0.5 was allowed and predicting no change gives 0.70. A change of insulator was 0.69 eV off for electrons, against 0.64, and 0.87 for holes, against 0.92. Without silica, both were about twice as far off as predicting no change. Against internal photoemission, the conduction edges of insulators other than silica lay 0.5 eV too low on silicon, on average, and 0.5 eV too high on germanium. Barriers for holes were 0.7 eV too high on average, and Al₂O₃'s and HfO₂'s on silicon 0.9 to 2.3 eV too high. Nine of the alloy channels weren't compared, SiGe among them. The channel's gap, which the barrier for electrons subtracts, is unchecked, as are the density, the permittivity and the bonds.", "properties": {}}, "caveats": ["The potential feels no long-range field, and it sets where the ions near the interface end up, and so the interface's dipole. Melting eight pairs again in r²SCAN moved their mean barriers by up to 0.7 eV, and the standard errors leave that out.", "A stack has a gap if r²SCAN gives it over 0.3 eV at its one k-point. The others are averaged in, and the mean is unsound if they are the majority.", "By our own rule, a cell is partly crystallised if its cations' strongest Bragg peak is over half a perfect crystal's. Glassy ones have 0.15 to 0.4 of it, and some lie between.", "The hybrid's gaps of these glasses can miss those of real films by about 2 eV either way. Silica's is 9.9 eV against a measured 8.9 (Afanas'ev and Stesmans, 2000)."], "this_stack": {"electron_barrier_ev": 3.013, "hole_barrier_ev": 4.404, "r2scan_gap_at_one_k_point_ev": 0.559}, "mean_of_all_stacks": {"electron_barrier_ev": 2.737, "hole_barrier_ev": 4.68, "percent_with_a_gap": 90.0}, "partly_crystallised": false, "strongest_bragg_peak_of_the_cations": 0.205, "mean_atom_of_the_channel_faces": {"bonds_to_insulator_anions": 2.188, "bonds_to_insulator_cations": 0.0, "bonds_along_the_face": 0.0, "share_with_under_four_bonds": 0.062}, "largest_force_left_ev_angstrom": 0.08, "quench_ps": 13.8, "structure_from_learned_potential": {"lattice_angstrom": [[11.361, 0.0, 0.0], [0.0, 11.361, 0.0], [0.0, 0.0, 31.567]], "sites_fractional": [["Ge", 0.0178, 0.004, 0.4411], ["Ge", 0.2153, 0.2237, 0.4398], ["Ge", 0.9926, 0.4987, 0.4619], ["Ge", 0.239, 0.7572, 0.4541], ["Ge", 0.5139, 0.0573, 0.4667], ["Ge", 0.7746, 0.2807, 0.4489], ["Ge", 0.4989, 0.4899, 0.4519], ["Ge", 0.7377, 0.7822, 0.4552], ["Ge", 0.117, 0.3894, 0.4051], ["Ge", 0.3722, 0.1108, 0.4037], ["Ge", 0.1208, 0.8598, 0.3993], ["Ge", 0.3799, 0.6358, 0.4104], ["Ge", 0.6231, 0.3716, 0.4039], ["Ge", 0.87, 0.1256, 0.4048], ["Ge", 0.6075, 0.9017, 0.4094], ["Ge", 0.8697, 0.6321, 0.4117], ["Ge", 0.9991, 0.2525, 0.3604], ["Ge", 0.2475, 0.9917, 0.3582], ["Ge", 0.9883, 0.7414, 0.3593], ["Ge", 0.2559, 0.5054, 0.3627], ["Ge", 0.495, 0.2446, 0.3604], ["Ge", 0.745, 0.0012, 0.361], ["Ge", 0.5031, 0.7571, 0.3629], ["Ge", 0.7495, 0.5041, 0.3622], ["Ge", 0.125, 0.125, 0.3149], ["Ge", 0.375, 0.375, 0.3149], ["Ge", 0.125, 0.625, 0.3149], ["Ge", 0.375, 0.875, 0.3149], ["Ge", 0.625, 0.125, 0.3149], ["Ge", 0.875, 0.375, 0.3149], ["Ge", 0.625, 0.625, 0.3149], ["Ge", 0.875, 0.875, 0.3149], ["Ge", 0.0, 0.0, 0.2699], ["Ge", 0.25, 0.25, 0.2699], ["Ge", 0.0, 0.5, 0.2699], ["Ge", 0.25, 0.75, 0.2699], ["Ge", 0.5, 0.0, 0.2699], ["Ge", 0.75, 0.25, 0.2699], ["Ge", 0.5, 0.5, 0.2699], ["Ge", 0.75, 0.75, 0.2699], ["Ge", 0.125, 0.375, 0.2249], ["Ge", 0.375, 0.125, 0.2249], ["Ge", 0.125, 0.875, 0.2249], ["Ge", 0.375, 0.625, 0.2249], ["Ge", 0.625, 0.375, 0.2249], ["Ge", 0.875, 0.125, 0.2249], ["Ge", 0.625, 0.875, 0.2249], ["Ge", 0.875, 0.625, 0.2249], ["Ge", 0.0, 0.25, 0.1799], ["Ge", 0.25, 0.0, 0.1799], ["Ge", 0.0, 0.75, 0.1799], ["Ge", 0.25, 0.5, 0.1799], ["Ge", 0.5, 0.25, 0.1799], ["Ge", 0.75, 0.0, 0.1799], ["Ge", 0.5, 0.75, 0.1799], ["Ge", 0.75, 0.5, 0.1799], ["Ge", 0.125, 0.125, 0.135], ["Ge", 0.375, 0.375, 0.135], ["Ge", 0.125, 0.625, 0.135], ["Ge", 0.375, 0.875, 0.135], ["Ge", 0.625, 0.125, 0.135], ["Ge", 0.875, 0.375, 0.135], ["Ge", 0.625, 0.625, 0.135], ["Ge", 0.875, 0.875, 0.135], ["Ge", 0.0041, 1.0, 0.0881], ["Ge", 0.2518, 0.2517, 0.0875], ["Ge", 0.9959, 0.5034, 0.0902], ["Ge", 0.2428, 0.7591, 0.0929], ["Ge", 0.4961, 0.0035, 0.0909], ["Ge", 0.7521, 0.254, 0.0897], ["Ge", 0.4955, 0.5047, 0.0874], ["Ge", 0.7476, 0.754, 0.0881], ["Ge", 0.1265, 0.3881, 0.0451], ["Ge", 0.3838, 0.1287, 0.0428], ["Ge", 0.1131, 0.8574, 0.0432], ["Ge", 0.3722, 0.6517, 0.047], ["Ge", 0.6193, 0.3686, 0.0443], ["Ge", 0.8907, 0.1416, 0.0446], ["Ge", 0.6206, 0.8846, 0.0453], ["Ge", 0.8639, 0.6179, 0.0438], ["Ge", 0.9971, 0.2906, 0.9942], ["Ge", 0.268, 0.9732, 0.0049], ["Ge", 0.9951, 0.7002, 0.9873], ["Ge", 0.2309, 0.5383, 0.003], ["Ge", 0.5309, 0.2299, 0.9897], ["Ge", 0.736, 0.0352, 0.0089], ["Ge", 0.4926, 0.7716, 0.9945], ["Ge", 0.7561, 0.4737, 0.9962], ["O", 0.5392, 0.8053, 0.9394], ["O", 0.1277, 0.6211, 0.9643], ["O", 0.1349, 0.5957, 0.661], ["O", 0.8513, 0.5453, 0.7964], ["Si", 0.6185, 0.1477, 0.6181], ["O", 0.0114, 0.9355, 0.4913], ["O", 0.2434, 0.652, 0.7524], ["Si", 0.8968, 0.9356, 0.5219], ["O", 0.0518, 0.7416, 0.7202], ["O", 0.0778, 0.3171, 0.7122], ["O", 0.2267, 0.5904, 0.8564], ["O", 0.8924, 0.6535, 0.9477], ["Si", 0.3216, 0.9397, 0.5192], ["O", 0.0613, 0.9656, 0.8494], ["O", 0.4977, 0.2166, 0.4685], ["Si", 0.3983, 0.2833, 0.4973], ["Si", 0.2187, 0.3238, 0.719], ["O", 0.8722, 0.3991, 0.4513], ["O", 0.8116, 0.9387, 0.9743], ["O", 0.1441, 0.812, 0.7956], ["O", 0.4393, 0.2697, 0.5451], ["Si", 0.9269, 0.0367, 0.7382], ["Si", 0.9194, 0.9234, 0.9429], ["O", 0.9793, 0.2649, 0.638], ["O", 0.9151, 0.4829, 0.8897], ["O", 0.8455, 0.9294, 0.7214], ["Ta", 0.762, 0.6737, 0.8045], ["O", 0.7415, 0.2646, 0.5033], ["Ta", 0.9564, 0.4327, 0.8321], ["Si", 0.7143, 0.8869, 0.7335], ["O", 0.2642, 0.1834, 0.7208], ["Si", 0.713, 0.2838, 0.6947], ["O", 0.6559, 0.173, 0.8103], ["Ta", 0.2349, 0.5357, 0.7938], ["O", 0.4597, 0.0998, 0.7685], ["O", 0.7089, 0.2139, 0.6497], ["O", 0.8708, 0.7956, 0.8213], ["O", 0.3374, 0.8198, 0.5469], ["O", 0.2277, 0.8271, 0.8965], ["O", 0.7939, 0.5735, 0.547], ["O", 0.0727, 0.2941, 0.9446], ["Si", 0.0416, 0.883, 0.5985], ["Ta", 0.2634, 0.5044, 0.6313], ["O", 0.4449, 0.0085, 0.5138], ["Si", 0.5112, 0.673, 0.6347], ["Ta", 0.327, 0.0395, 0.7395], ["Si", 0.9738, 0.2467, 0.6884], ["O", 0.0331, 0.9914, 0.7668], ["O", 0.4987, 0.5281, 0.8843], ["O", 0.6601, 0.1442, 0.979], ["O", 0.5738, 0.4909, 0.5044], ["Si", 0.1421, 0.2913, 0.9001], ["O", 0.0979, 0.3798, 0.865], ["Si", 0.0163, 0.0697, 0.8801], ["Si", 0.1699, 0.7766, 0.746], ["O", 0.8965, 0.1279, 0.8623], ["Si", 0.7243, 0.1347, 0.5236], ["O", 0.8504, 0.0695, 0.5259], ["O", 0.3681, 0.3983, 0.6042], ["O", 0.2436, 0.0248, 0.7939], ["O", 0.4004, 0.5472, 0.8087], ["O", 0.5911, 0.0138, 0.6314], ["O", 0.4492, 0.7449, 0.8559], ["O", 0.1325, 0.1536, 0.8817], ["O", 0.7919, 0.6649, 0.8758], ["Si", 0.1725, 0.1057, 0.5771], ["Ta", 0.3221, 0.1175, 0.9168], ["O", 0.3459, 0.6639, 0.9277], ["O", 0.2602, 0.6093, 0.5799], ["O", 0.3808, 0.4108, 0.4741], ["O", 0.1389, 0.4086, 0.6068], ["O", 0.8487, 0.5959, 0.6862], ["Ta", 0.6373, 0.6106, 0.5358], ["O", 0.6723, 0.4219, 0.6926], ["Si", 0.3913, 0.2639, 0.5934], ["O", 0.6349, 0.8711, 0.6925], ["O", 0.8833, 0.3901, 0.9818], ["O", 0.7924, 0.3602, 0.8388], ["Ta", 0.9944, 0.673, 0.6671], ["O", 0.6676, 0.1459, 0.57], ["Si", 0.867, 0.515, 0.588], ["O", 0.3113, 0.4622, 0.9632], ["O", 0.0208, 0.8373, 0.9612], ["O", 0.4512, 0.1488, 0.9473], ["Ta", 0.1792, 0.6746, 0.9023], ["Ta", 0.4033, 0.8236, 0.9059], ["Si", 0.6024, 0.1176, 0.7672], ["O", 0.6122, 0.622, 0.8197], ["O", 0.0251, 0.71, 0.8801], ["O", 0.2893, 0.8989, 0.4707], ["O", 0.3871, 0.9879, 0.8871], ["O", 0.9486, 0.6114, 0.6099], ["O", 0.6587, 0.0548, 0.4874], ["Si", 0.7283, 0.534, 0.6672], ["Ta", 0.8214, 0.2105, 0.8181], ["O", 0.527, 0.3603, 0.9555], ["O", 0.1055, 0.0092, 0.6068], ["O", 0.2751, 0.4011, 0.682], ["O", 0.0963, 0.1323, 0.4521], ["O", 0.9811, 0.1067, 0.6982], ["O", 0.2241, 0.0592, 0.9587], ["Si", 0.0353, 0.3199, 0.5951], ["O", 0.4978, 0.2194, 0.6223], ["O", 0.2467, 0.886, 0.7268], ["O", 0.8643, 0.8782, 0.8985], ["O", 0.2832, 0.1715, 0.5995], ["O", 0.3981, 0.5999, 0.6486], ["O", 0.719, 0.5109, 0.9413], ["O", 0.2863, 0.2812, 0.9044], ["O", 0.4816, 0.8119, 0.6386], ["O", 0.0006, 0.8252, 0.6429], ["O", 0.6352, 0.2068, 0.7281], ["O", 0.7607, 0.4815, 0.6203], ["Si", 0.4856, 0.6092, 0.8422], ["O", 0.4307, 0.9916, 0.6934], ["O", 0.8506, 0.2956, 0.707], ["O", 0.9333, 0.3979, 0.571], ["O", 0.2464, 0.3909, 0.7644], ["O", 0.079, 0.21, 0.5656], ["O", 0.9248, 0.8944, 0.5694], ["O", 0.267, 0.2312, 0.4927], ["O", 0.1249, 0.7935, 0.5733], ["Si", 0.8989, 0.7676, 0.8704], ["O", 0.3647, 0.8741, 0.9753], ["Ta", 0.4623, 0.5072, 0.9423], ["O", 0.0707, 0.5272, 0.8016], ["O", 0.1965, 0.6869, 0.502], ["Si", 0.5294, 0.9252, 0.6645], ["Si", 0.1229, 0.9515, 0.8032], ["O", 0.8051, 0.8454, 0.5002], ["O", 0.7241, 0.7563, 0.7552], ["O", 0.8469, 0.1207, 0.7672], ["O", 0.5316, 0.6077, 0.9811], ["O", 0.989, 0.0414, 0.9293], ["O", 0.5493, 0.6507, 0.5836], ["O", 0.6273, 0.6332, 0.6611], ["Si", 0.8277, 0.5671, 0.9147], ["O", 0.6503, 0.9825, 0.7634], ["Si", 0.2309, 0.7215, 0.5519], ["O", 0.968, 0.2922, 0.801], ["O", 0.2226, 0.0271, 0.538], ["O", 0.629, 0.7149, 0.4914]]}, "structure_after_r2scan": {"lattice_angstrom": [[11.361, 0.0, 0.0], [0.0, 11.361, 0.0], [0.0, 0.0, 31.567]], "sites_fractional": [["Ge", 0.0188, 0.0028, 0.4411], ["Ge", 0.2148, 0.2221, 0.4419], ["Ge", 0.9887, 0.484, 0.4692], ["Ge", 0.2391, 0.7502, 0.4514], ["Ge", 0.5164, 0.047, 0.4652], ["Ge", 0.7707, 0.2748, 0.4484], ["Ge", 0.4952, 0.4816, 0.4491], ["Ge", 0.7433, 0.776, 0.4556], ["Ge", 0.1148, 0.3909, 0.4058], ["Ge", 0.3701, 0.1121, 0.4021], ["Ge", 0.1193, 0.858, 0.3993], ["Ge", 0.3784, 0.6303, 0.4094], ["Ge", 0.6238, 0.3684, 0.4031], ["Ge", 0.8686, 0.1215, 0.4058], ["Ge", 0.612, 0.8929, 0.4077], ["Ge", 0.8777, 0.6223, 0.4116], ["Ge", 0.9992, 0.251, 0.3616], ["Ge", 0.2464, 0.9898, 0.3583], ["Ge", 0.9866, 0.7399, 0.3589], ["Ge", 0.2537, 0.501, 0.362], ["Ge", 0.4952, 0.2439, 0.3596], ["Ge", 0.7459, 0.0004, 0.3604], ["Ge", 0.5005, 0.7537, 0.3623], ["Ge", 0.75, 0.5037, 0.3622], ["Ge", 0.125, 0.125, 0.3149], ["Ge", 0.375, 0.375, 0.3149], ["Ge", 0.125, 0.625, 0.3149], ["Ge", 0.375, 0.875, 0.3149], ["Ge", 0.625, 0.125, 0.3149], ["Ge", 0.875, 0.375, 0.3149], ["Ge", 0.625, 0.625, 0.3149], ["Ge", 0.875, 0.875, 0.3149], ["Ge", 0.0, 0.0, 0.2699], ["Ge", 0.25, 0.25, 0.2699], ["Ge", 0.0, 0.5, 0.2699], ["Ge", 0.25, 0.75, 0.2699], ["Ge", 0.5, 0.0, 0.2699], ["Ge", 0.75, 0.25, 0.2699], ["Ge", 0.5, 0.5, 0.2699], ["Ge", 0.75, 0.75, 0.2699], ["Ge", 0.125, 0.375, 0.2249], ["Ge", 0.375, 0.125, 0.2249], ["Ge", 0.125, 0.875, 0.2249], ["Ge", 0.375, 0.625, 0.2249], ["Ge", 0.625, 0.375, 0.2249], ["Ge", 0.875, 0.125, 0.2249], ["Ge", 0.625, 0.875, 0.2249], ["Ge", 0.875, 0.625, 0.2249], ["Ge", 0.0, 0.25, 0.1799], ["Ge", 0.25, 0.0, 0.1799], ["Ge", 0.0, 0.75, 0.1799], ["Ge", 0.25, 0.5, 0.1799], ["Ge", 0.5, 0.25, 0.1799], ["Ge", 0.75, 0.0, 0.1799], ["Ge", 0.5, 0.75, 0.1799], ["Ge", 0.75, 0.5, 0.1799], ["Ge", 0.125, 0.125, 0.135], ["Ge", 0.375, 0.375, 0.135], ["Ge", 0.125, 0.625, 0.135], ["Ge", 0.375, 0.875, 0.135], ["Ge", 0.625, 0.125, 0.135], ["Ge", 0.875, 0.375, 0.135], ["Ge", 0.625, 0.625, 0.135], ["Ge", 0.875, 0.875, 0.135], ["Ge", 0.0081, 0.9943, 0.0886], ["Ge", 0.2534, 0.2483, 0.0882], ["Ge", 0.9969, 0.501, 0.0905], ["Ge", 0.2461, 0.7555, 0.0925], ["Ge", 0.4979, 0.9999, 0.0906], ["Ge", 0.7555, 0.2507, 0.0898], ["Ge", 0.4986, 0.5011, 0.0884], ["Ge", 0.7497, 0.7512, 0.0884], ["Ge", 0.1273, 0.3834, 0.0456], ["Ge", 0.3791, 0.1204, 0.0424], ["Ge", 0.1123, 0.8483, 0.0426], ["Ge", 0.3744, 0.6424, 0.0474], ["Ge", 0.6187, 0.3638, 0.0451], ["Ge", 0.893, 0.1324, 0.0451], ["Ge", 0.6211, 0.8773, 0.0445], ["Ge", 0.8638, 0.6122, 0.0433], ["Ge", 0.9967, 0.282, 0.9967], ["Ge", 0.2671, 0.9604, 0.0053], ["Ge", 0.9973, 0.6894, 0.988], ["Ge", 0.2345, 0.5303, 0.0034], ["Ge", 0.5285, 0.2218, 0.9936], ["Ge", 0.7384, 0.0281, 0.0094], ["Ge", 0.4915, 0.761, 0.9956], ["Ge", 0.7579, 0.4646, 0.9979], ["O", 0.5391, 0.7928, 0.9404], ["O", 0.1345, 0.6149, 0.9654], ["O", 0.1333, 0.5717, 0.6578], ["O", 0.8655, 0.5291, 0.7958], ["Si", 0.6225, 0.1283, 0.6161], ["O", 0.0186, 0.9304, 0.491], ["O", 0.2479, 0.636, 0.7511], ["Si", 0.9035, 0.9312, 0.521], ["O", 0.0555, 0.7209, 0.7171], ["O", 0.0814, 0.293, 0.714], ["O", 0.2327, 0.5789, 0.8534], ["O", 0.9037, 0.6279, 0.9472], ["Si", 0.3274, 0.9262, 0.5171], ["O", 0.0672, 0.954, 0.8467], ["O", 0.5004, 0.2066, 0.4669], ["Si", 0.4036, 0.2738, 0.4963], ["Si", 0.2234, 0.3046, 0.7162], ["O", 0.8768, 0.3859, 0.4501], ["O", 0.8014, 0.94, 0.9692], ["O", 0.142, 0.7971, 0.7923], ["O", 0.4493, 0.2579, 0.5435], ["Si", 0.9325, 0.0213, 0.7347], ["Si", 0.9139, 0.9136, 0.9411], ["O", 0.9916, 0.2573, 0.6368], ["O", 0.903, 0.455, 0.8881], ["O", 0.8535, 0.9102, 0.7201], ["Ta", 0.7708, 0.6539, 0.803], ["O", 0.7381, 0.2569, 0.503], ["Ta", 0.9645, 0.4112, 0.8322], ["Si", 0.7221, 0.8659, 0.731], ["O", 0.272, 0.1652, 0.7175], ["Si", 0.7173, 0.2645, 0.6926], ["O", 0.6594, 0.1483, 0.8083], ["Ta", 0.2451, 0.5166, 0.7912], ["O", 0.4643, 0.0784, 0.7665], ["O", 0.7134, 0.1927, 0.6481], ["O", 0.8749, 0.7769, 0.8211], ["O", 0.3394, 0.8054, 0.5447], ["O", 0.2318, 0.8089, 0.8954], ["O", 0.7939, 0.5533, 0.5442], ["O", 0.0756, 0.2764, 0.9478], ["Si", 0.0471, 0.8691, 0.5968], ["Ta", 0.2644, 0.4873, 0.6268], ["O", 0.4498, 0.9971, 0.5129], ["Si", 0.512, 0.6525, 0.6325], ["Ta", 0.3321, 0.0201, 0.7365], ["Si", 0.9793, 0.2308, 0.6864], ["O", 0.04, 0.9823, 0.7638], ["O", 0.5039, 0.5123, 0.8842], ["O", 0.6616, 0.1428, 0.9835], ["O", 0.5741, 0.4827, 0.5005], ["Si", 0.1407, 0.2769, 0.9023], ["O", 0.1021, 0.3787, 0.8707], ["Si", 0.0144, 0.0553, 0.8774], ["Si", 0.1719, 0.7586, 0.7433], ["O", 0.8871, 0.1002, 0.8604], ["Si", 0.7267, 0.1246, 0.5216], ["O", 0.8553, 0.0645, 0.5232], ["O", 0.3765, 0.3831, 0.6027], ["O", 0.2509, 0.0055, 0.7913], ["O", 0.4088, 0.5303, 0.8077], ["O", 0.5966, 0.9937, 0.629], ["O", 0.4582, 0.7281, 0.8553], ["O", 0.12, 0.1496, 0.8786], ["O", 0.7967, 0.6462, 0.8759], ["Si", 0.178, 0.0893, 0.575], ["Ta", 0.3309, 0.1022, 0.9177], ["O", 0.3499, 0.6478, 0.9266], ["O", 0.2619, 0.5958, 0.5769], ["O", 0.3809, 0.4003, 0.4729], ["O", 0.1452, 0.3931, 0.5985], ["O", 0.849, 0.5767, 0.6835], ["Ta", 0.6388, 0.5976, 0.5334], ["O", 0.6745, 0.4017, 0.6907], ["Si", 0.3981, 0.2487, 0.5912], ["O", 0.6451, 0.85, 0.6893], ["O", 0.8795, 0.3748, 0.9826], ["O", 0.7957, 0.3414, 0.8312], ["Ta", 0.9956, 0.6531, 0.6639], ["O", 0.6718, 0.129, 0.5684], ["Si", 0.8663, 0.4951, 0.5851], ["O", 0.3122, 0.4508, 0.9639], ["O", 0.0098, 0.8271, 0.9619], ["O", 0.4555, 0.1311, 0.9501], ["Ta", 0.1846, 0.656, 0.9009], ["Ta", 0.408, 0.8072, 0.9049], ["Si", 0.6067, 0.0958, 0.7646], ["O", 0.6212, 0.6031, 0.8193], ["O", 0.029, 0.6916, 0.8798], ["O", 0.2983, 0.8876, 0.4685], ["O", 0.3937, 0.971, 0.8874], ["O", 0.9474, 0.5927, 0.6069], ["O", 0.6619, 0.0441, 0.4857], ["Si", 0.7293, 0.5137, 0.6647], ["Ta", 0.8244, 0.1885, 0.8155], ["O", 0.524, 0.3472, 0.9568], ["O", 0.1178, 0.9911, 0.6063], ["O", 0.2693, 0.3799, 0.6769], ["O", 0.0963, 0.131, 0.4532], ["O", 0.9815, 0.0892, 0.6935], ["O", 0.2275, 0.043, 0.9572], ["Si", 0.0394, 0.3034, 0.5915], ["O", 0.5012, 0.199, 0.6208], ["O", 0.2497, 0.8673, 0.7241], ["O", 0.8641, 0.8597, 0.8973], ["O", 0.2873, 0.1593, 0.5966], ["O", 0.3963, 0.5834, 0.6464], ["O", 0.719, 0.4999, 0.943], ["O", 0.2847, 0.2621, 0.9061], ["O", 0.4864, 0.7919, 0.6368], ["O", 0.0053, 0.8062, 0.6403], ["O", 0.6407, 0.1874, 0.7264], ["O", 0.7613, 0.4607, 0.6179], ["Si", 0.494, 0.5917, 0.8417], ["O", 0.4398, 0.9693, 0.6918], ["O", 0.8553, 0.2801, 0.7042], ["O", 0.9325, 0.3771, 0.5688], ["O", 0.2598, 0.3737, 0.7603], ["O", 0.0789, 0.1884, 0.5639], ["O", 0.9299, 0.8926, 0.569], ["O", 0.2715, 0.2218, 0.4942], ["O", 0.1242, 0.7779, 0.5699], ["Si", 0.9023, 0.7486, 0.8704], ["O", 0.3624, 0.8579, 0.9766], ["Ta", 0.4644, 0.4947, 0.9425], ["O", 0.0824, 0.4978, 0.8001], ["O", 0.1981, 0.6753, 0.4988], ["Si", 0.5374, 0.904, 0.6622], ["Si", 0.1272, 0.9372, 0.8004], ["O", 0.8122, 0.8391, 0.4998], ["O", 0.7316, 0.7369, 0.7536], ["O", 0.8533, 0.1087, 0.7632], ["O", 0.531, 0.5958, 0.9813], ["O", 0.9908, 0.0258, 0.9267], ["O", 0.5509, 0.6302, 0.5819], ["O", 0.626, 0.6108, 0.6596], ["Si", 0.8295, 0.5477, 0.915], ["O", 0.6565, 0.9618, 0.7604], ["Si", 0.232, 0.708, 0.5486], ["O", 0.9848, 0.2636, 0.8072], ["O", 0.227, 0.012, 0.5358], ["O", 0.6343, 0.7099, 0.4914]]}, "definitions": "The barrier for holes is the channel's valence edge less the insulator's, and that for electrons is the insulator's conduction edge less the channel's. By our own rule, the glass's valence edge passes over one filled level for every 20 anions, which in oxides usually puts it 0.2 to 0.7 eV under the highest, and with nitrogen can put it further. Its conduction edge passes over up to as many empty levels that are spread over fewer than ten atoms.", "run_times": ["r²SCAN and HSE06 on the channel's crystal in our DFT code (8 atoms): 44 s on 16 vCPUs (Intel Xeon).", "melt, quench and vibrations of the glass with PET-MAD, 6 runs (107 atoms): 2,480 to 3,565 s each on 4 vCPUs (AMD EPYC).", "r²SCAN relaxation of the glass in our DFT code, 6 runs (107 atoms): 156 to 542 s each on 16 vCPUs (Intel Xeon).", "levels of the glass in our DFT code, once with HSE06 and twice with dielectric-dependent PBE0, 6 runs (107 atoms): 221 to 719 s each on 16 vCPUs (AMD EPYC, Intel Xeon).", "melt and quench of the insulator on the channel with PET-MAD, 10 runs (230 atoms): 543 to 1,361 s each on 16 vCPUs (AMD EPYC, Intel Xeon).", "r²SCAN relaxation of the stack in our DFT code, 10 runs (230 atoms): 227 to 600 s each on 16 vCPUs (AMD EPYC, Intel Xeon)."]}